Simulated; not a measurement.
{"formula": "Y5Ni2Cu", "space_group": "I4/mcm", "property": "plasma frequency and Fermi velocity", "method": {"name": "r²SCAN", "program": "The DFT code and BoltzTraP2 26.3.1", "known_error": "In our tests on 28 metals, its plasma frequencies missed the measured ones by 13% in the median and were mostly too high, most of all in the magnets Fe and FeSn, at 1.7 and 2.6 times the measured."}, "notes": ["BoltzTraP2 interpolated the bands from 957 irreducible k-points. The sums over the Fermi surface are at 300 K, without spin–orbit coupling. The plasma frequency is Drude's, unscreened. All electrons are taken to have one mean free path λ, which isn't calculated. Correlations that make electrons heavier are left out."], "structure": {"cell": {"a": 7.563, "c": 13.008}, "sites": [["Y", "4c", 0, 0, 0], ["Y", "16l", 0.1639, 0.6639, 0.1393], ["Ni", "8h", 0.3765, 0.8765, 0], ["Cu", "4a", 0, 0, 0.25]], "relaxed_in": "r²SCAN", "starting_structure": "a calculated one from the Alexandria database"}, "values": {"plasma_frequency_eV": 2.31, "rms_fermi_velocity_1e5_m_per_s": 2.1, "resistivity_times_mean_free_path_1e-16_ohm_m2": 21.2, "lowest_plasma_frequency_eV": 2.26, "highest_plasma_frequency_eV": 2.39, "resistivity_times_mean_free_path_along_best_axis_1e-16_ohm_m2": 19.4, "resistivity_times_mean_free_path_along_worst_axis_1e-16_ohm_m2": 22.3}, "ground_state": {"method": "r²SCAN", "program": "dft", "energy_above_hull_meV_per_atom": 49, "magnetic_order": "none"}, "notes_on_the_results": {"notes": ["The plasma frequency is 2.26 eV in the ab plane and 2.39 along c, with a root mean square of 2.31. On their own k-mesh, these sums have 1.08 states per eV and atom at the Fermi level.", "The resistivity times λ is 22.3 × 10⁻¹⁶ Ω m² in the ab plane and 19.4 along c, with a harmonic mean of 21.2."]}, "run_times": {"this_property": ["r²SCAN single point with band energies, 10 runs (16 atoms, 147 k-points): from 10 s (bands at 27 k-points) to 64 s (bands at 320 k-points) on 16 vCPUs (AMD EPYC), summing to 6.9 min.", "BoltzTraP2, band interpolation and Boltzmann transport, 5 runs (16 atoms): from 5 s (12 bands, 66 irreducible k-points) to 15 s (12 bands, 957 irreducible k-points) on 4 vCPUs (AMD EPYC), summing to 41 s.", "Together these used 1.9 vCPU-hours."]}}